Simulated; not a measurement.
{"material": "amorphous Sn₈Ge₆Te₈₆", "family": "selector and phase-change alloys", "design": {"base": "Te", "second": "Sn", "second_percent": 8, "third": "Ge", "third_percent": 6, "fourth": null, "fourth_percent": 0}, "nominal_atomic_percent": {"Ge": 6.0, "Sn": 8.0, "Te": 86.0}, "method": "One cell of this glass, which learned potentials quenched from the melt and DFT then relaxed. One cell's values scatter about the glass's. The melts were cooled under a load, which was chosen to bring six trial glasses near their measured densities. So fast a quench leaves more disorder than a real glass has, and the composition may really crystallise or unmix. VASP then calculated the cells in r²SCAN+rVV10 at one k-point, without spin. A cell counts as relaxed if no force is over 0.15 eV/Å. A learned potential proposes how the ions follow a strain or a field, and directions in which it slides are pinned. That can leave one cell's modulus a fifth too high. The moduli are Voigt's averages, an upper bound. Neighbours are counted within 0.4 Å of the sum of their covalent radii but not across four-membered rings, and their means are over the atoms. The mean bond length averages each kind of bond's median. The formation energy is from the elements' crystals and molecules, whose runs had their own cutoff and k-meshes, with no correction. The electrons' responses are plain r²SCAN's. The spectrum is of independent electrons on a finer mesh, with the empty bands raised by HSE06's shift. Tauc's line is fitted where α is 100,000 to 400,000 per cm. The index is at 1550 nm, from that spectrum alone. The index leaves out the defects' absorption, below the Tauc gap or under 0.25 eV in r²SCAN. A nearly gapless cell's index can be a fifth from the others'.", "check_against_measurements": {"summary": "Against measurements on chalcogenide films and glasses, this method's mean error, and its root-mean-square error in a change, were: density 3% low and 4% (32 cases, and 1 with no value); Young's modulus 14% low and 20% (32 cases); index 7% high and 11% (18 cases); dielectric constant κ 4% high and 24% (8 cases, and 2 with no value); Tauc gap 22% low and 29% (27 cases). Over amorphous materials of all sorts, they were 1% high and 2% for 50 bond lengths, and 1% high and 13% for 53 coordination numbers. Between like materials the Tauc gap did no better than predicting no change. There were too few cases to judge dielectric constant κ. No formation energy or thermal conductivity was compared.", "properties": {"density": {"bar": "met", "least_change_taken_as_resolved": "10%"}, "Young's modulus": {"bar": "missed, with an error in a change of 20%, against a bar of 13% and 44% for predicting no change", "least_change_taken_as_resolved": "22%"}, "refractive index": {"bar": "missed, with an error in a change of 11%, against a bar of 3.5% and 22% for predicting no change", "least_change_taken_as_resolved": "13%"}, "mean bond length": {"bar": "missed, with an error in a change of 2.7% among films, against a bar of 2% and 22% for predicting no change", "least_change_taken_as_resolved": "4%"}, "mean coordination number": {"bar": "missed, with an error in a change of 13% (15% among films), against a bar of 10% and 69% for predicting no change", "least_change_taken_as_resolved": "17%"}}, "failed": {"Tauc gap, between like materials": "an error in a change of 29%, against a bar of 9% and 24% for predicting no change"}}, "atoms_in_the_cell": {"Ge": 6, "Sn": 8, "Te": 86}, "density_g_per_cm3": 5.737, "youngs_modulus_gpa": 20.957, "mean_coordination": 2.66, "mean_bond_length_angstrom": 2.872, "formation_energy_ev_per_atom": 0.062, "refractive_index": 5.056, "tauc_gap_ev": 0.313, "bulk_modulus_gpa": 18.688, "shear_modulus_gpa": 7.98, "hse06_gap_between_levels_at_gamma_ev": 0.373, "failures": ["It gave no response to a field. Its gap in r²SCAN is under 0.25 eV, which is too narrow for a finite field."], "structure_from_the_learned_potential": {"cubic_cell_side_angstrom": 15.131, "positions_angstrom": {"Ge": [[8.174, 8.702, 9.149], [0.317, 6.263, 9.465], [12.379, 4.152, 13.819], [7.385, 2.223, 11.278], [13.927, 10.129, 5.525], [12.143, 12.029, 14.07]], "Sn": [[5.048, 9.06, 11.497], [9.771, 5.961, 10.619], [12.586, 7.764, 12.868], [7.883, 3.469, 7.847], [3.76, 1.466, 1.815], [11.7, 13.976, 6.544], [0.909, 12.796, 6.643], [14.359, 14.58, 12.622]], "Te": [[12.772, 4.071, 6.395], [9.001, 11.554, 3.615], [8.805, 9.977, 12.859], [10.601, 12.408, 9.905], [3.919, 13.546, 6.77], [7.086, 6.376, 1.743], [9.681, 8.792, 3.803], [6.305, 9.397, 7.293], [4.908, 9.602, 3.216], [12.065, 13.409, 3.561], [14.085, 13.222, 0.153], [4.192, 7.358, 4.758], [6.99, 14.164, 13.622], [12.7, 5.299, 9.89], [4.42, 2.516, 13.828], [1.265, 12.488, 9.533], [10.352, 1.707, 6.291], [3.436, 3.814, 5.336], [2.788, 13.979, 0.761], [0.004, 5.694, 6.53], [10.375, 5.793, 13.568], [0.869, 2.343, 1.023], [5.996, 8.844, 14.368], [8.863, 12.685, 7.307], [8.26, 11.42, 0.994], [1.745, 13.419, 3.447], [13.99, 0.336, 9.473], [5.488, 3.361, 9.866], [3.907, 11.713, 12.461], [13.389, 10.86, 3.078], [3.231, 6.339, 8.975], [7.26, 10.923, 10.767], [10.702, 8.997, 10.862], [4.32, 4.349, 2.522], [1.809, 9.077, 3.311], [1.582, 9.149, 0.024], [6.821, 6.559, 10.856], [9.635, 3.05, 10.283], [4.632, 0.989, 8.39], [3.428, 6.315, 11.885], [1.324, 9.509, 6.071], [14.405, 0.249, 6.627], [1.252, 12.217, 13.33], [2.595, 1.129, 4.52], [4.03, 12.385, 9.407], [6.602, 6.615, 5.945], [12.998, 7.66, 5.383], [13.842, 5.729, 0.228], [4.294, 14.822, 13.212], [1.678, 3.38, 10.114], [14.28, 7.996, 2.828], [0.619, 9.275, 12.454], [11.385, 0.567, 12.994], [13.084, 11.51, 7.501], [13.304, 3.334, 3.778], [12.172, 7.897, 8.398], [3.617, 7.326, 14.996], [8.611, 4.088, 2.64], [3.715, 9.107, 8.754], [7.293, 0.619, 7.636], [13.415, 3.173, 11.688], [5.507, 12.38, 1.132], [7.333, 2.905, 13.8], [9.399, 7.898, 1.245], [9.389, 9.993, 6.981], [6.792, 3.88, 4.766], [1.398, 3.275, 7.34], [5.071, 12.587, 3.962], [5.796, 0.446, 3.873], [10.112, 13.666, 14.541], [11.839, 5.119, 2.164], [7.484, 14.756, 10.932], [9.572, 6.53, 7.659], [1.757, 4.93, 1.476], [1.745, 0.55, 10.091], [14.458, 14.978, 3.511], [8.264, 14.918, 2.693], [12.943, 12.035, 11.596], [0.666, 6.375, 12.379], [1.387, 1.859, 13.466], [14.908, 8.877, 9.254], [11.046, 15.108, 9.41], [10.248, 1.587, 3.537], [11.915, 9.634, 15.04], [11.668, 2.151, 0.182], [6.78, 6.12, 13.863]]}}, "structure_relaxed_by_dft": {"cubic_cell_side_angstrom": 15.294, "positions_angstrom": {"Ge": [[8.295, 8.899, 9.276], [0.292, 6.507, 9.629], [12.512, 4.231, 13.958], [7.49, 2.395, 11.423], [14.237, 10.275, 5.583], [12.154, 12.198, 14.191]], "Sn": [[5.122, 9.245, 11.537], [9.965, 6.055, 10.762], [12.701, 7.911, 13.177], [8.297, 3.379, 7.86], [3.63, 1.243, 1.701], [12.038, 14.102, 6.665], [0.965, 13.141, 6.757], [14.378, 14.815, 12.862]], "Te": [[12.998, 4.23, 6.477], [9.02, 11.648, 3.586], [9.019, 10.157, 12.974], [10.762, 12.601, 9.969], [3.823, 14.213, 6.759], [6.914, 6.409, 1.74], [9.652, 8.844, 3.678], [6.438, 9.521, 7.4], [4.919, 9.364, 3.556], [12.264, 13.598, 3.688], [14.154, 13.298, 0.117], [4.233, 7.026, 5.175], [7.096, 14.274, 13.634], [12.891, 5.451, 10.015], [4.326, 2.257, 13.965], [1.497, 12.863, 9.665], [10.558, 1.481, 6.289], [3.251, 3.649, 5.254], [2.472, 13.911, 0.656], [0.051, 5.848, 6.684], [10.481, 5.891, 13.705], [0.765, 2.386, 0.97], [5.959, 8.874, 14.421], [9.281, 12.806, 7.236], [8.138, 11.799, 1.027], [1.403, 13.344, 3.264], [14.331, 0.376, 9.703], [5.846, 3.705, 9.797], [3.931, 11.672, 12.914], [13.44, 10.931, 3.154], [3.294, 6.6, 8.901], [7.382, 11.07, 10.921], [10.859, 9.143, 11.033], [4.295, 4.04, 2.518], [1.989, 8.69, 3.295], [1.526, 9.272, 0.133], [7.049, 6.844, 10.965], [9.82, 3.148, 10.459], [4.723, 1.417, 8.486], [3.545, 6.405, 11.733], [1.556, 9.857, 5.829], [14.67, 0.367, 6.808], [1.187, 12.383, 13.588], [2.554, 1.001, 4.573], [4.189, 12.6, 9.152], [6.788, 6.408, 6.154], [13.205, 7.842, 5.523], [13.963, 5.843, 0.208], [4.364, 14.634, 13.231], [1.838, 3.51, 10.278], [14.32, 8.129, 2.87], [0.596, 9.315, 12.705], [11.52, 0.718, 13.119], [13.445, 11.64, 7.627], [13.58, 3.395, 3.922], [12.343, 7.982, 8.518], [3.598, 7.497, 15.252], [8.58, 4.222, 2.609], [3.793, 9.464, 8.761], [7.257, 0.598, 7.755], [13.489, 3.135, 11.851], [5.265, 11.769, 1.423], [7.336, 2.918, 13.964], [9.141, 8.072, 1.139], [9.535, 10.057, 6.978], [6.938, 3.874, 4.82], [1.286, 3.36, 7.55], [5.121, 12.515, 4.036], [5.873, 0.159, 3.677], [10.23, 13.941, 14.612], [12.057, 4.99, 2.212], [7.532, 15.108, 10.929], [9.68, 6.664, 7.841], [1.804, 4.91, 1.504], [1.848, 0.659, 10.342], [14.598, 15.196, 3.552], [8.44, 14.907, 2.694], [13.098, 12.251, 11.764], [0.856, 6.485, 12.519], [1.405, 1.871, 13.562], [14.873, 9.063, 9.531], [11.307, 15.234, 9.417], [10.149, 1.65, 3.574], [11.824, 9.832, 15.265], [11.792, 2.28, 0.219], [6.789, 6.121, 13.981]]}}, "run_times": ["melt and quench on a learned NEP in LAMMPS, and an anneal on PET-MAD-S 1.6, 6 runs (100 atoms): 918 to 974 s each on 4 vCPUs (AMD EPYC).", "r²SCAN+rVV10 relaxation in VASP, 6 runs (100 atoms): 821 to 1,880 s each on 16 vCPUs (AMD EPYC, Intel Xeon).", "r²SCAN response to a field in VASP, with no result, 3 runs: 110 to 133 s each on 16 vCPUs (AMD EPYC).", "r²SCAN+rVV10 elastic constants in VASP, 6 runs (100 atoms): 1,141 to 2,086 s each on 16 vCPUs (AMD EPYC, Intel Xeon).", "HSE06 levels in VASP, 4 runs (100 atoms): 220 to 284 s each on 16 vCPUs (AMD EPYC).", "r²SCAN optical spectrum in VASP, 4 runs (100 atoms): 652 to 795 s each on 16 vCPUs (AMD EPYC).", "r²SCAN response to a field in VASP (100 atoms): 6,120 s on 16 vCPUs (Intel Xeon)."]}